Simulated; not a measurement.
{"formula": "Cu2V6O15", "space_group": "P-1", "property": "Bader charges", "method": {"name": "r²SCAN+U (U = 1 eV on V), with Bader's analysis of the density", "program": "our DFT code", "known_error": "In our tests on over 100 crystals, our DFT code's and VASP's mean charges of an element differed by 0.01 e in the median, and by about 0.3 e at most, in perchlorates, where our DFT code's match a calculation with all the electrons."}, "notes": ["Sites are numbered by element in the order of the structure's list, and are given only where an element's atoms differ by 0.05 e or more.", "A Bader charge is not an oxidation state: in a salt it's usually smaller, and in an alloy it also counts how the atoms share the space.", "Our own script averages the atoms' charges, and gives any maximum of the density on a bond between two like atoms of a non-metal or metalloid to those atoms.", "Electrons between the atoms, as in an electride, count as an atom's unless the density has a maximum there.", "The remaining notes are on the crystal's structure and ground state.", "r²SCAN binds monovalent Cu in oxides too weakly against divalent Cu and the metal, by about 0.1 eV for each Cu atom in our test against measurement. So it makes Cu₂O unstable against CuO and Cu, though the real one is stable.", "r²SCAN+U can choose the wrong magnetic order, or give one to a crystal that really has none.", "A U can give moments to a compound with one d electron that really has none, as it does the metal SrVO₃, and VO₂, whose ions really pair."], "caution": "The crystal's structure or ground state is in some doubt; see the notes after the results.", "values": {"mean_charges_e": {"Cu": 1.01, "V": 2.27, "O": -1.04}, "charges_of_unlike_sites_e": {"V1": 2.29, "V2": 2.29, "V3": 2.23, "O1": -0.98, "O2": -0.95, "O3": -1.2, "O4": -1.14, "O5": -1.07, "O6": -1.12, "O7": -0.92, "O8": -0.91}, "mean_basin_volumes_Å3": {"Cu": 13.5, "V": 6.8, "O": 13.2}}, "structure": {"cell": {"a": 3.642, "b": 7.798, "c": 10.055, "alpha": 105.78, "beta": 90.5, "gamma": 103.31}, "sites": [["Cu", "2i", 0.4467, 0.0644, 0.352], ["V", "2i", 0.116, 0.2251, 0.1174], ["V", "2i", 0.2843, 0.5745, 0.4064], ["V", "2i", 0.334, 0.6642, 0.0904], ["O", "1a", 0, 0, 0], ["O", "2i", 0.1139, 0.1943, 0.2739], ["O", "2i", 0.1886, 0.3777, 0.9593], ["O", "2i", 0.2433, 0.4837, 0.5722], ["O", "2i", 0.2597, 0.5207, 0.2248], ["O", "2i", 0.3658, 0.7369, 0.9155], ["O", "2i", 0.4009, 0.7991, 0.4659], ["O", "2i", 0.435, 0.8644, 0.2048]], "relaxed_in": "r²SCAN+U (U = 1 eV on V)", "starting_structure": "a calculated one from the Materials Project"}, "ground_state": {"method": "r²SCAN+U", "program": "our DFT code", "energy_above_hull_meV_per_atom": 15, "magnetic_order": "ferromagnetic", "kind_of_order_is_decided_in_this_method": false}, "notes_on_the_results": {"notes": ["The remaining notes are on the crystal's structure and ground state.", "The magnetic order is undecided, since the lowest states are too close to rank with confidence.", "The crystal comes out as a metal with its U, which suits insulators: a U favours moments, and an order of charges or orbitals that would open a gap can be missed."]}, "run_times": {"this_property": ["Our DFT code, r²SCAN+U single point with Bader charges (23 atoms, 448 k-points, spin-polarised): 2.8 min on 16 vCPUs (AMD EPYC)."]}}